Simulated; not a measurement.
{"subject": "A step of wet etching: the Si–Si bond of SiF₂–Si on an edge of a ten-atom cage cut from silicon and capped with H, as on a (100) face, attacked in water by H₂O₂, as an oxidant, with 3 further water molecules", "context": "The cluster is a free molecule that stands for one site of silicon, with no lattice to hold it. The etchant is met in peroxide baths. Clusters and etchants are crossed systematically, so this needn't be a workable etch, and one step's rate isn't a film's etch rate.", "cluster_smiles": "F[Si:1]1(F)[SiH]2[SiH2][SiH]3[SiH2][SiH]([SiH2]2)[SiH2][SiH:2]1[SiH2]3", "etchant_smiles": "[OH:3][OH:4]", "numbered_atoms": "1 is the centre, 2 leaves it, and 3 or an atom like it attacks, and parts from 4. Protons on N, O, S and halogens are free to move, so the names are of the starting forms.", "total_charge": 0, "method": {"search": "A learned potential (OrbMol-v2), with a correction for the solvent that we fitted to DFT, searched at random for the complexes, intermediates and saddles, with protons passing directly or by way of the other molecules. It kept only paths on which the named etchant breaks the named bond, though a water may bind the centre too, and which leave the cluster's other bonds whole. So an attack by another of the molecules, on another bond or on a capping group may be faster. Most of that search ran on a quicker network that we taught to copy the potential, which then refined the lowest. All structures are closed shells, so no path by way of radicals, or of the solid's own electrons and holes, was searched.", "structures_and_vibrations": "B3LYP-D4 in PySCF, in a C-PCM continuum of water with SMD's radii (but at least 2 Å for metals), then converged the lowest candidates, followed each saddle downhill to both its ends by relaxations in short steps, and gave the vibrations, by differences of its forces. Its basis is def2-SVP on H to F, and def2-TZVP on heavier atoms without the main groups' f functions, with diffuse functions on N, chalcogens and halogens. Every structure, vibration and energy here is from DFT or beyond. ", "energies": "Final energies are single points by PySCF, in the def2-TZVPD basis with density fitting, in SMD's continuum of water at 25 °C, with SMD18's radii for Br and I and at least 2 Å for each metal. Elements past Kr have def2's scalar-relativistic core potentials, and there is no other relativity, no spin–orbit coupling and no counterpoise correction. The second continuum is C-PCM, with 1.2 times the van der Waals radii (1.32 Å for H, and at least 2.4 Å for metals) and no surface tensions. The values in a vacuum are on the same structures. There most ions with two or more negative charges don't bind their last electrons, which only the basis holds in. CCSD(T) is a composite estimate of its basis limit in a vacuum, with ωB97M-V's solvation energy added: Hartree–Fock in quadruple zeta, MP2's correlation extrapolated from triple and quadruple zeta (both by PySCF), and Psi4's DLPNO-CCSD(T) less its local MP2 in triple zeta, with its normal cut-offs, but for a tight one on pairs and looser ones on triples. The bases are jun-cc-pV(n+d)Z for H, B to F and Al to Cl, cc-pwCVnZ for the d block, and aug-cc-pwCVnZ less its highest diffuse shell for the heavier p block, with core potentials from Cu on. The d block's outer cores and the heavier p block's d shells are correlated, and other cores are frozen. On 14 small reactions of ours, the local approximation was 0.014 eV (0.6% of their mean size) from canonical CCSD(T) on average, and at most 0.04 eV (3%), and bound every complex a little too weakly.", "charges_and_bond_orders": "Charges, Wiberg's bond orders (both in intrinsic atomic orbitals) and frontier levels are ωB97M-V's in SMD. Atoms are numbered by their lines in that point's own structure, and angles are in degrees.", "free_energies": "A free energy adds to each method's energy the zero-point and thermal terms of a rigid rotor and harmonic oscillator, with Grimme's free-rotor entropy for soft modes, at 1 mol/L. Each state is the lowest arrangement that was found for it, with no symmetry number or entropy of conformers, so values are for one bond. Changes of conformer and of hydrogen bonds, the moves of protons away from an intermediate's centre or within the reactants' and products' complexes, and a metal's uptake of water are all taken to be fast.", "barriers_and_rates": "The barrier is the largest rise in free energy along the path, from the separate reactants, their complex, or any intermediate that is reached before that rise's top. B3LYP-D4, with estimated thermal terms, judges which minima off the path are so reached. But where such a minimum seemed deep enough to raise the barrier, and its way in lay within about 30 kJ/mol of that top, ωB97M-V at 25 °C settles it for all methods. Every method's barrier is along the path that is lowest by ωB97M-V, which needn't be its own lowest. Rates are Eyring's, with no tunnelling or recrossing. The continuum is that of pure water at 25 °C at every temperature, which is a rough stand-in for a hot or concentrated bath, and its own entropy is counted in the energy. Bringing molecules together costs a gas's entropy here, so a barrier from the separate reactants probably grows too fast with temperature, by roughly 15 kJ/mol in 100 K, and these rates give no reliable activation energy."}, "known_errors": "These calculations missed their check against measurements, in every method. On 31 measured rates of molecules in water, ωB97M-V's barriers are 13 kJ/mol (17%) off on average, which is over a hundredfold in rate. It orders 49 of 53 clearly different pairs of molecules' rates rightly, but its differences are about as far off as the measured ones are large. Against 19 etch rates of Si, Ge and their compounds, each taken as one site's barrier, it's 27 kJ/mol (30%) off, and orders only 16 of 21 clear pairs rightly, so it doesn't predict selectivities. Its 22 activation energies are 30 kJ/mol (51%) too low on average. No molecule tested an oxidation, fluoride's attack on Si, or any bond of Si or Ge but Si–O, and nothing tested HfO₂, ZrO₂, a low-k film or any III–V compound but AlN. For Si–Si and Si–H bonds, ωB97M-V's barriers are 4 kJ/mol (5%) off on average against five etch rates of silicon, in baths with no oxidant. In our oxidations by peroxides, ωB97M-V is on average 14 kJ/mol (about 12% of the barrier) above CCSD(T) at 100 highest saddles whose O–O is over 1.7 Å, by up to 49, but on average level with it at 292 shorter ones. So a barrier with a long O–O is probably too high, and its choice between two mechanisms with unlike O–O lengths is unreliable. The products' complex is the lowest oxidised form that was found, which may lie further steps beyond the last saddle. In our own tests, three new searches in place of the one, with an earlier and less thorough way of following them up, moved 102 barriers by 4 kJ/mol (6%) on average, 13 of them by over 10, and by at most 26. Converging and vibrating the structures again in a triple-zeta basis on every atom moved 21 smaller cases' barriers by 1.2 kJ/mol (1.4%) on average, and by at most 4. The forces leave out the grid's response. Adding it, on a finer grid, moved 34 structures' free energies by 0.3 kJ/mol on average (0.4% of a typical barrier), and by at most 3.", "separate_reactants": {"about": "The zero of every level is the cluster alone at 1 mol/L, and the etchant together with its waters at 1 mol/L, each in the continuum.", "cluster": {"centre": "Si2", "centre's_charge": 1.21, "centre's_neighbours": [{"atoms": "Si2–Si11", "group": "SiH(Si)(Si), which leaves", "length_ang": 2.346, "bond_order": 0.93, "charge": -0.04}, {"atoms": "Si2–F1", "group": "F", "length_ang": 1.63, "bond_order": 0.63, "charge": -0.58, "hydrogen_bonds_accepted": 0, "angle_from_the_leaving_atom": 110}, {"atoms": "Si2–F3", "group": "F", "length_ang": 1.63, "bond_order": 0.63, "charge": -0.58, "hydrogen_bonds_accepted": 0, "angle_from_the_leaving_atom": 110}, {"atoms": "Si2–Si4", "group": "SiH(Si)(Si)", "length_ang": 2.348, "bond_order": 0.93, "charge": -0.04, "angle_from_the_leaving_atom": 115}], "highest_filled_eV": -9.272, "lowest_empty_eV": 0.209}, "etchant_with_its_waters": {"molecules": "H₂O₂ + 3 H₂O", "highest_filled_eV": -10.452}}, "mechanism": "oxidation in several steps", "lowest_path_found": [{"point": "the reactants' complex", "molecules": "Si₁₀H₁₄F₂ + H₂O₂ + 3 H₂O", "free_energy_at_25_C_kJ_per_mol": {"ωB97M-V": 28.5, "PBE0-D3(BJ)": 38.3, "r²SCAN-D4": 31.9, "LC-ωPBE-D3(BJ)": 34.2, "ωB97M-V in C-PCM": 33.2}, "energy_without_thermal_terms_by_ωB97M-V_kJ_per_mol": -31.7, "centre": "Si2", "centre's_charge": 1.19, "centre's_neighbours": [{"atoms": "Si2–Si11", "group": "SiH(Si)(Si), which leaves", "length_ang": 2.354, "bond_order": 0.92, "charge": -0.03}, {"atoms": "Si2–F1", "group": "F", "length_ang": 1.654, "bond_order": 0.57, "charge": -0.6, "hydrogen_bonds_accepted": 0, "angle_from_the_leaving_atom": 102}, {"atoms": "Si2–F3", "group": "F", "length_ang": 1.627, "bond_order": 0.63, "charge": -0.57, "hydrogen_bonds_accepted": 0, "angle_from_the_leaving_atom": 117}, {"atoms": "Si2–Si4", "group": "SiH(Si)(Si)", "length_ang": 2.35, "bond_order": 0.93, "charge": -0.01, "angle_from_the_leaving_atom": 115}]}, {"point": "saddle 1", "what": "Between the two ends of its descents, Si2–O14 forms and H36 moves from O14 to O16.", "unstable_mode_per_cm": "347i", "that_mode_mostly_changes": ["O16–H36", "O14–H36"], "free_energy_at_25_C_kJ_per_mol": {"ωB97M-V": 33.3, "PBE0-D3(BJ)": 38.1, "r²SCAN-D4": 27.6, "LC-ωPBE-D3(BJ)": 34.5, "ωB97M-V in C-PCM": 39.5}, "energy_without_thermal_terms_by_ωB97M-V_kJ_per_mol": -18.5, "note": "By ωB97M-V, with the thermal terms, it lies under a neighbouring minimum, and so is no barrier from that side.", "centre": "Si2", "centre's_charge": 1.19, "centre's_neighbours": [{"atoms": "Si2–Si11", "group": "SiH(Si)(Si), which leaves", "length_ang": 2.362, "bond_order": 0.9, "charge": -0.04}, {"atoms": "Si2–F1", "group": "F", "length_ang": 1.704, "bond_order": 0.5, "charge": -0.63, "hydrogen_bonds_accepted": 0, "angle_from_the_leaving_atom": 94}, {"atoms": "Si2–F3", "group": "F", "length_ang": 1.66, "bond_order": 0.59, "charge": -0.57, "hydrogen_bonds_accepted": 1, "angle_from_the_leaving_atom": 124}, {"atoms": "Si2–Si4", "group": "SiH(Si)(Si)", "length_ang": 2.35, "bond_order": 0.92, "charge": -0.01, "angle_from_the_leaving_atom": 115}, {"atoms": "Si2–O14", "group": "OH(O)", "length_ang": 2.006, "bond_order": 0.35, "charge": -0.42, "hydrogen_bonds_accepted": 0, "angle_from_the_leaving_atom": 85}], "other_changing_bonds": [{"atoms": "O14–H36", "length_ang": 1.163, "bond_order": 0.46}, {"atoms": "O16–H36", "length_ang": 1.261, "bond_order": 0.38}]}, {"point": "intermediate 1", "what": "an adduct", "molecules": "Si₁₀H₁₅O₂F₂⁻ + H₃O⁺ + 2 H₂O", "free_energy_at_25_C_kJ_per_mol": {"ωB97M-V": 36.1, "PBE0-D3(BJ)": 40.6, "r²SCAN-D4": 28.8, "LC-ωPBE-D3(BJ)": 39.4, "ωB97M-V in C-PCM": 47.7}, "energy_without_thermal_terms_by_ωB97M-V_kJ_per_mol": -24.3, "centre": "Si2", "centre's_charge": 1.22, "centre's_neighbours": [{"atoms": "Si2–Si11", "group": "SiH(Si)(Si), which leaves", "length_ang": 2.372, "bond_order": 0.87, "charge": -0.04}, {"atoms": "Si2–F1", "group": "F", "length_ang": 1.728, "bond_order": 0.47, "charge": -0.65, "hydrogen_bonds_accepted": 0, "angle_from_the_leaving_atom": 91}, {"atoms": "Si2–F3", "group": "F", "length_ang": 1.677, "bond_order": 0.57, "charge": -0.58, "hydrogen_bonds_accepted": 1, "angle_from_the_leaving_atom": 126}, {"atoms": "Si2–Si4", "group": "SiH(Si)(Si)", "length_ang": 2.354, "bond_order": 0.9, "charge": -0.02, "angle_from_the_leaving_atom": 114}, {"atoms": "Si2–O14", "group": "O(O)", "length_ang": 1.851, "bond_order": 0.48, "charge": -0.51, "hydrogen_bonds_accepted": 1, "angle_from_the_leaving_atom": 85}], "imaginary_modes_counted_as_real_per_cm": ["17i"]}, {"point": "saddle 2", "what": "Between the two ends of its descents, Si11–O14 forms, Si2–Si11 breaks, O13–O14 breaks and H38 moves from O17 to O13.", "unstable_mode_per_cm": "255i", "that_mode_mostly_changes": ["O13–O14", "Si11–O14"], "free_energy_at_25_C_kJ_per_mol": {"ωB97M-V": 57.7, "PBE0-D3(BJ)": 48.3, "r²SCAN-D4": 19.9, "LC-ωPBE-D3(BJ)": 74.7, "ωB97M-V in C-PCM": 67.2}, "energy_without_thermal_terms_by_ωB97M-V_kJ_per_mol": -1.0, "centre": "Si2", "centre's_charge": 1.32, "centre's_neighbours": [{"atoms": "Si2–Si11", "group": "SiH(Si)(Si), which leaves", "length_ang": 2.477, "bond_order": 0.67, "charge": -0.05}, {"atoms": "Si2–F1", "group": "F", "length_ang": 1.712, "bond_order": 0.48, "charge": -0.61, "hydrogen_bonds_accepted": 0, "angle_from_the_leaving_atom": 164}, {"atoms": "Si2–F3", "group": "F", "length_ang": 1.673, "bond_order": 0.55, "charge": -0.58, "hydrogen_bonds_accepted": 1, "angle_from_the_leaving_atom": 90}, {"atoms": "Si2–Si4", "group": "SiH(Si)(Si)", "length_ang": 2.362, "bond_order": 0.87, "charge": -0.05, "angle_from_the_leaving_atom": 102}, {"atoms": "Si2–O14", "group": "O(O)", "length_ang": 1.708, "bond_order": 0.68, "charge": -0.55, "hydrogen_bonds_accepted": 0, "angle_from_the_leaving_atom": 74}], "other_changing_bonds": [{"atoms": "Si11–O14", "length_ang": 2.585, "bond_order": 0.11}, {"atoms": "O13–O14", "length_ang": 1.573, "bond_order": 0.85}, {"atoms": "O13–H38", "length_ang": 1.563, "bond_order": 0.17}, {"atoms": "O17–H38", "length_ang": 1.023, "bond_order": 0.66}]}, {"point": "the products' complex", "molecules": "Si₁₀H₁₄OF₂ + 4 H₂O", "free_energy_at_25_C_kJ_per_mol": {"ωB97M-V": -494.6, "PBE0-D3(BJ)": -472.1, "r²SCAN-D4": -487.0, "LC-ωPBE-D3(BJ)": -483.7, "ωB97M-V in C-PCM": -493.5}, "energy_without_thermal_terms_by_ωB97M-V_kJ_per_mol": -548.8, "centre": "Si2", "centre's_charge": 1.64, "centre's_neighbours": [{"atoms": "Si2–Si11", "group": "SiH(O)(Si)(Si), which leaves", "length_ang": 3.211, "bond_order": 0, "charge": 0.68}, {"atoms": "Si2–F1", "group": "F", "length_ang": 1.618, "bond_order": 0.63, "charge": -0.57, "hydrogen_bonds_accepted": 1}, {"atoms": "Si2–F3", "group": "F", "length_ang": 1.618, "bond_order": 0.63, "charge": -0.57, "hydrogen_bonds_accepted": 1}, {"atoms": "Si2–Si4", "group": "SiH(Si)(Si)", "length_ang": 2.323, "bond_order": 0.91, "charge": -0.05}, {"atoms": "Si2–O14", "group": "O(Si)", "length_ang": 1.603, "bond_order": 0.79, "charge": -1.0, "hydrogen_bonds_accepted": 0}], "imaginary_modes_counted_as_real_per_cm": ["8i"]}], "barrier": {"at_25_C_kJ_per_mol": {"ωB97M-V": 57.7, "PBE0-D3(BJ)": 48.3, "r²SCAN-D4": 31.9, "LC-ωPBE-D3(BJ)": 74.7, "ωB97M-V in C-PCM": 67.2}, "range_over_the_methods_kJ_per_mol": 42.8, "that_range_as_percent_of_ωB97M-V's_barrier": 74, "by_ωB97M-V_it_runs": "from the separate reactants to saddle 2", "its_parts_by_ωB97M-V_kJ_per_mol": {"energy_in_a_vacuum": -28.9, "the_continuum": 27.9, "zero_point_energy": 1.6, "thermal_enthalpy": -1.6, "minus_T_times_entropy": 58.6}, "the_same_rise_by_the_structures'_B3LYP-D4_kJ_per_mol": 59.0}, "rates": [{"celsius": 25, "barrier_by_ωB97M-V_kJ_per_mol": 57.7, "log10_of_the_rate_per_second_with_1_mol_per_L_of_etchant": {"ωB97M-V": 2.7, "PBE0-D3(BJ)": 4.3, "r²SCAN-D4": 7.2, "LC-ωPBE-D3(BJ)": -0.3, "ωB97M-V in C-PCM": 1.0}, "log10_of_the_dilute_rate_constant_from_the_separate_reactants_by_ωB97M-V_L_per_mol_s": 2.7}, {"celsius": 80, "barrier_by_ωB97M-V_kJ_per_mol": 69.1, "log10_of_the_rate_per_second_with_1_mol_per_L_of_etchant": {"ωB97M-V": 2.6, "PBE0-D3(BJ)": 4.0, "r²SCAN-D4": 6.7, "LC-ωPBE-D3(BJ)": 0.1, "ωB97M-V in C-PCM": 1.2}}], "net_reaction": {"about": "That bond's reaction with the neutral reagent, between separate molecules in the continuum with no explicit water, each at 1 mol/L but for water, which is pure. The path's own products may differ from these, as by taking up water. Against eight measured equilibria, ωB97M-V's net reactions are 28 kJ/mol (109%) too favourable for the four in which HF replaces a borate's OH, and 6 (47%) off on average for the rest.", "smiles": "F[Si]1(F)[SiH]2[SiH2][SiH]3[SiH2][SiH]([SiH2]2)[SiH2][SiH]1[SiH2]3 + OO >> F[Si]1(F)O[SiH]2[SiH2][SiH]3[SiH2][SiH]([SiH2]2)[SiH2][SiH]1[SiH2]3 + O", "free_energy_at_25_C_kJ_per_mol": {"ωB97M-V": -519.0, "PBE0-D3(BJ)": -493.5, "r²SCAN-D4": -509.1, "LC-ωPBE-D3(BJ)": -508.3, "CCSD(T)": -526.3, "ωB97M-V in C-PCM": -521.2}, "energy_without_thermal_terms_by_ωB97M-V_kJ_per_mol": -535.6}, "starts_in_the_search": 8372, "series": ["A bond on an edge of a ten-atom cage cut from silicon and capped with H, as on a (100) face, in which what changes is the centre's groups", "Si–Si bonds of a centre with F in cages cut from silicon, in which what changes is the site", "SiF₂–Si on an edge of a ten-atom cage cut from silicon and capped with H, as on a (100) face with each etchant"], "structures_ang": {"the separate cluster": ["F -0.947 2.317 -2.902", "Si 0.099 1.956 -1.706", "F 1.223 3.128 -1.841", "Si 1.082 -0.136 -2.120", "Si -0.638 -1.732 -2.007", "Si -1.687 -1.630 0.091", "Si -0.101 -2.027 1.776", "Si 1.587 -0.398 1.684", "Si 2.649 -0.502 -0.408", "Si 0.638 1.725 2.015", "Si -0.984 2.141 0.367", "Si -2.651 0.487 0.412", "H 1.729 -0.119 -3.462", "H -0.054 -3.086 -2.210", "H -1.624 -1.478 -3.092", "H -2.758 -2.667 0.150", "H 0.496 -3.379 1.594", "H -0.765 -1.987 3.108", "H 2.594 -0.653 2.754", "H 3.726 0.521 -0.493", "H 3.261 -1.846 -0.592", "H 1.689 2.777 1.952", "H -0.007 1.783 3.355", "H -1.562 3.508 0.496", "H -3.341 0.531 1.730", "H -3.653 0.766 -0.652"], "the reactants' complex": ["F 1.913 0.363 -3.246", "Si 1.608 -0.120 -1.693", "F 2.860 -1.147 -1.533", "Si 1.691 1.913 -0.517", "Si 0.630 3.380 -2.021", "Si -1.544 2.609 -2.487", "Si -2.765 2.585 -0.481", "Si -1.742 1.116 1.039", "Si 0.422 1.921 1.455", "Si -1.778 -1.034 0.101", "Si -0.541 -1.059 -1.894", "Si -1.585 0.434 -3.384", "O 1.391 -1.098 0.754", "O 2.651 -0.952 1.434", "O 0.139 -3.438 3.265", "O 1.738 -1.308 3.925", "O 1.099 -3.770 0.641", "H 3.101 2.335 -0.280", "H 0.519 4.738 -1.419", "H 1.416 3.500 -3.279", "H -2.194 3.541 -3.454", "H -2.814 3.957 0.097", "H -4.165 2.149 -0.748", "H -2.516 1.107 2.315", "H 1.079 1.197 2.570", "H 0.284 3.347 1.871", "H -1.315 -2.065 1.063", "H -3.188 -1.356 -0.258", "H -0.462 -2.427 -2.480", "H -3.007 0.038 -3.584", "H -0.908 0.400 -4.709", "H 1.308 -2.085 0.666", "H -0.784 -3.155 3.172", "H 1.110 -2.053 3.745", "H 0.433 -3.623 2.346", "H 2.369 -1.019 2.392", "H 1.176 -0.553 4.158", "H 0.471 -4.068 -0.036", "H 1.901 -4.300 0.501"], "saddle 1": ["F -2.507 1.387 0.630", "Si -1.653 0.206 -0.252", "F -2.782 0.285 -1.466", "Si -1.801 -1.470 1.388", "Si 0.088 -2.861 1.313", "Si 2.052 -1.584 1.472", "Si 2.031 -0.430 3.515", "Si 0.170 1.001 3.584", "Si -1.767 -0.323 3.437", "Si 0.388 2.543 1.822", "Si 0.375 1.418 -0.239", "Si 2.221 -0.031 -0.282", "O -1.519 -2.194 -1.850", "O -0.699 -1.060 -1.482", "O -2.376 1.074 -4.152", "O -0.092 -0.254 -3.684", "O 2.021 1.406 -3.820", "H -3.053 -2.274 1.276", "H 0.111 -3.664 0.056", "H 0.052 -3.826 2.448", "H 3.232 -2.499 1.432", "H 1.969 -1.401 4.644", "H 3.287 0.358 3.664", "H 0.168 1.740 4.882", "H -2.984 0.519 3.595", "H -1.742 -1.287 4.575", "H 1.683 3.260 2.004", "H -0.697 3.560 1.877", "H 0.450 2.399 -1.362", "H 2.334 -0.744 -1.581", "H 3.474 0.753 -0.090", "H -0.914 -2.939 -1.677", "H -0.884 0.283 -3.964", "H -2.287 2.033 -4.266", "H -2.694 0.958 -3.237", "H -0.365 -0.651 -2.519", "H 0.691 0.362 -3.707", "H 2.136 1.757 -4.717", "H 1.881 2.189 -3.264"], "intermediate 1": ["F -2.477 1.354 0.571", "Si -1.629 0.130 -0.305", "F -2.823 0.227 -1.478", "Si -1.818 -1.474 1.408", "Si 0.068 -2.870 1.348", "Si 2.042 -1.605 1.490", "Si 2.024 -0.441 3.529", "Si 0.172 1.002 3.589", "Si -1.776 -0.306 3.444", "Si 0.393 2.528 1.816", "Si 0.381 1.386 -0.234", "Si 2.236 -0.049 -0.260", "O -1.479 -2.166 -1.837", "O -0.697 -0.997 -1.439", "O -2.337 1.041 -4.106", "O -0.096 -0.180 -3.766", "O 1.947 1.404 -3.867", "H -3.064 -2.295 1.336", "H 0.088 -3.679 0.094", "H 0.048 -3.839 2.482", "H 3.215 -2.530 1.464", "H 1.955 -1.406 4.663", "H 3.285 0.339 3.680", "H 0.176 1.746 4.884", "H -2.982 0.556 3.589", "H -1.771 -1.251 4.599", "H 1.683 3.254 2.001", "H -0.694 3.545 1.868", "H 0.481 2.370 -1.355", "H 2.369 -0.759 -1.560", "H 3.499 0.717 -0.046", "H -0.875 -2.892 -1.595", "H -0.940 0.352 -3.995", "H -2.268 2.006 -4.185", "H -2.682 0.880 -3.204", "H -0.253 -0.506 -2.795", "H 0.700 0.456 -3.791", "H 2.068 1.781 -4.754", "H 1.832 2.170 -3.281"], "saddle 2": ["F -0.231 0.186 3.139", "Si -0.223 0.286 1.430", "F -1.314 1.552 1.504", "Si 2.065 0.871 1.373", "Si 2.497 2.817 0.133", "Si 1.925 2.515 -2.118", "Si 3.224 0.767 -2.992", "Si 2.779 -1.221 -1.827", "Si 3.286 -0.909 0.441", "Si 0.498 -1.718 -2.044", "Si -0.726 -0.032 -0.975", "Si -0.346 1.943 -2.196", "O -1.057 -2.188 2.554", "O -0.823 -1.305 1.273", "O -4.125 -2.184 -0.051", "O -3.738 0.800 2.765", "O -3.595 -1.748 2.432", "H 2.591 1.095 2.754", "H 1.727 3.959 0.704", "H 3.945 3.152 0.254", "H 2.187 3.771 -2.881", "H 2.915 0.581 -4.438", "H 4.670 1.113 -2.885", "H 3.623 -2.322 -2.379", "H 4.742 -0.628 0.590", "H 2.998 -2.162 1.198", "H 0.217 -3.047 -1.430", "H 0.163 -1.823 -3.494", "H -2.181 -0.332 -1.181", "H -0.770 1.779 -3.618", "H -1.144 3.070 -1.631", "H -0.709 -1.594 3.253", "H -3.987 -3.111 -0.304", "H -2.974 1.207 2.313", "H -3.679 -0.733 2.563", "H -3.485 -1.680 -0.584", "H -3.817 -1.941 1.451", "H -2.606 -1.980 2.555", "H -4.522 1.193 2.350"], "the products' complex": ["F -1.801 1.607 -1.718", "Si -0.289 1.127 -1.401", "F 0.297 0.804 -2.875", "Si 0.926 2.788 -0.323", "Si -0.143 3.237 1.721", "Si 0.085 1.479 3.263", "Si 2.367 1.004 3.549", "Si 3.295 0.282 1.516", "Si 3.130 2.015 -0.061", "Si 2.212 -1.685 0.827", "Si -0.104 -1.352 0.631", "Si -1.036 -0.476 2.600", "O -3.538 -0.439 -3.045", "O -0.379 -0.262 -0.607", "O -1.255 -1.390 -4.261", "O -3.516 -2.558 -1.301", "O -1.298 -3.566 -2.583", "H 0.888 3.982 -1.211", "H 0.487 4.456 2.296", "H -1.578 3.529 1.459", "H -0.493 1.943 4.557", "H 3.078 2.224 4.021", "H 2.531 -0.059 4.579", "H 4.745 -0.013 1.706", "H 3.648 1.579 -1.386", "H 3.952 3.164 0.408", "H 2.441 -2.738 1.855", "H 2.766 -2.159 -0.471", "H -0.783 -2.614 0.241", "H -2.486 -0.205 2.395", "H -0.891 -1.495 3.677", "H -3.276 0.380 -2.597", "H -0.554 -3.656 -1.969", "H -0.537 -0.790 -4.007", "H -2.728 -0.717 -3.541", "H -3.578 -1.738 -1.853", "H -3.370 -2.246 -0.395", "H -1.157 -2.177 -3.670", "H -2.058 -3.266 -2.025"]}, "run_times": ["search by a learned potential (OrbMol-v2) plus a model of solvation (39 atoms): 854 s on 32 vCPUs (AMD EPYC).", "convergence of saddles, with the descents to their ends, by B3LYP-D4 in C-PCM water, in PySCF, 3 runs (39 atoms): 2,444 to 4,570 s each on 32 vCPUs (AMD EPYC, Intel Xeon).", "relaxation of the lowest candidates by B3LYP-D4 in C-PCM water, in PySCF, 3 runs (39 atoms): 1,588 to 1,618 s each on 32 vCPUs (AMD EPYC, Intel Xeon).", "vibrations by B3LYP-D4 in C-PCM water, in PySCF, 12 runs (26 to 39 atoms): 917 to 2,329 s each on 32 vCPUs (AMD EPYC, Intel Xeon).", "search by a learned potential (OrbMol-v2) plus a model of solvation, 3 runs (13 to 27 atoms): 43 to 121 s each on 16 vCPUs (AMD EPYC).", "relaxation of the lowest candidates by B3LYP-D4 in C-PCM water, in PySCF, 2 runs (26 to 27 atoms): 85 to 118 s each on 16 vCPUs (AMD EPYC).", "relaxation of the lowest candidates by B3LYP-D4 in C-PCM water, in PySCF, 3 runs (3 to 13 atoms): 17 to 130 s each on 4 vCPUs (AMD EPYC).", "vibrations by B3LYP-D4 in C-PCM water, in PySCF, 3 runs (3 to 13 atoms): 7 to 184 s each on 4 vCPUs (AMD EPYC, Intel Xeon).", "search by a learned potential (OrbMol-v2) plus a model of solvation, 2 runs (3 to 4 atoms): 10 to 60 s each on 4 vCPUs (AMD EPYC).", "def2-TZVPD single points in PySCF, in four functionals in SMD water, and in ωB97M-V also in C-PCM and a vacuum, 5 runs (39 atoms): 987 to 1,387 s each on 16 vCPUs (AMD EPYC, Intel Xeon).", "def2-TZVPD single points in PySCF, in four functionals in SMD water, and in ωB97M-V also in C-PCM and a vacuum, 2 runs (26 to 27 atoms): 649 to 669 s each on 8 vCPUs (AMD EPYC, Intel Xeon).", "def2-TZVPD single points in PySCF, in four functionals in SMD water, and in ωB97M-V also in C-PCM and a vacuum, 3 runs (3 to 13 atoms): 18 to 108 s each on 4 vCPUs (AMD EPYC, Intel Xeon)."]}